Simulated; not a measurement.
{"formula": "C15H11NO2", "space_group": "P-1", "property": "band gap", "method": {"name": "HSE06, without phonons or spin–orbit coupling, but for the values that name the coupling", "program": "dft", "known_error": ""}, "notes": ["Coordinates of k are in the reciprocal axes of the conventional cell."], "values": {"band_gap_eV": 3.51, "gap_type": "direct", "valence_top_at": "zone-boundary point k = (−0.5, 0.5, 0.5)", "conduction_bottom_at": "zone-boundary point k = (−0.5, 0.5, 0.5)", "least_direct_gap_eV": 3.51, "band_gap_with_spin_orbit_eV": 3.51}, "structure": {"cell": {"a": 7.002, "b": 8.33, "c": 10.015, "alpha": 100.13, "beta": 97.53, "gamma": 105.98}, "sites": [["C", "2i", 0.0264, 0.0635, 0.2856], ["C", "2i", 0.0685, 0.7424, 0.4922], ["C", "2i", 0.1165, 0.3162, 0.4684], ["C", "2i", 0.1582, 0.9959, 0.6739], ["C", "2i", 0.1652, 0.2196, 0.3567], ["C", "2i", 0.1946, 0.4839, 0.8738], ["C", "2i", 0.1993, 0.6446, 0.8481], ["C", "2i", 0.2063, 0.899, 0.563], ["C", "2i", 0.2556, 0.4766, 0.0088], ["C", "2i", 0.263, 0.791, 0.9549], ["C", "2i", 0.2669, 0.3286, 0.0693], ["C", "2i", 0.3205, 0.6229, 0.1153], ["C", "2i", 0.3254, 0.7818, 0.0909], ["C", "2i", 0.3612, 0.289, 0.3096], ["C", "2i", 0.3756, 0.5716, 0.246], ["H", "2i", 0.0602, 0.9894, 0.1965], ["H", "2i", 0.1072, 0.6664, 0.4067], ["H", "2i", 0.145, 0.3695, 0.7913], ["H", "2i", 0.1525, 0.6567, 0.7437], ["H", "2i", 0.2241, 0.438, 0.5236], ["H", "2i", 0.2648, 0.1179, 0.7294], ["H", "2i", 0.2626, 0.9134, 0.9326], ["H", "2i", 0.3498, 0.9452, 0.531], ["H", "2i", 0.3764, 0.8952, 0.1743], ["H", "2i", 0.4122, 0.1859, 0.2582], ["H", "2i", 0.4786, 0.3678, 0.3971], ["O", "2i", 0.2257, 0.1789, 0.0128], ["O", "2i", 0.4404, 0.6604, 0.3618], ["N", "2i", 0.3389, 0.3949, 0.2108]], "relaxed_in": "r²SCAN+rVV10", "starting_structure": "a measured one from the Crystallography Open Database"}, "ground_state": {"method": "r²SCAN+rVV10", "program": "dft", "energy_above_hull_meV_per_atom": 185, "band_gap_eV": 2.75, "magnetic_order": "none"}, "notes_on_the_results": {"notes": ["The conduction bands are as low at a point near k = (0.19, −0.54, 0.11), to within 0.01 eV.", "Spin–orbit coupling doesn't change the gap in r²SCAN on this structure, and so is taken not to change HSE06's."]}, "run_times": {"this_property": ["HSE06 single point with band energies (58 atoms, 24 k-points, bands at 7 k-points): 54 s on 32 vCPUs (Intel Xeon).", "r²SCAN single point, 2 runs (58 atoms): 6 s (24 k-points) and 20 s (80 k-points) on 16 vCPUs (Intel Xeon).", "r²SCAN single point with band energies, 2 runs (58 atoms, 24 k-points): 20 s (bands at 76 k-points) and 24 s (bands at 85 k-points) on 16 vCPUs (Intel Xeon).", "r²SCAN+SOC single point with band energies (58 atoms, 24 k-points, with a search for the band edges over many further k-points): 34 s on 16 vCPUs (Intel Xeon).", "Together these used 57 vCPU-minutes.", "Of these, the runs added for a study of the band edges with spin–orbit coupling (methods run: r²SCAN, r²SCAN+SOC) used 28 vCPU-minutes.", "A calculation may also rest on runs that weren't added for it."]}}